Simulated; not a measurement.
{"formula": "Sr3TaN3", "space_group": "P6_3/m", "property": "band gap under pressure", "method": {"name": "r²SCAN, from cells of slightly less and more volume with the shape and atoms relaxed, at 0 K", "program": "dft", "known_error": "In our tests of r²SCAN on nine mostly stiff crystals without moments, the gap's dE/d ln V was on average 1.0 eV from the measured one and its dE/dP 7 meV per GPa, though a soft crystal's error per GPa can be many times that."}, "notes": ["The slopes leave out spin–orbit coupling, which can change them.", "The remaining notes are on the crystal's structure and ground state.", "The gap in r²SCAN is typically 20 to 30% too narrow, by our tests."], "caution": "Some of these results are doubtful; see the notes after them.", "structure": {"cell": {"a": 7.901, "c": 5.482}, "sites": [["Sr", "6h", 0.357, 0.1147, 0.25], ["Ta", "2c", "1/3", "2/3", 0.25], ["N", "6h", 0.1328, 0.74, 0.25]], "relaxed_in": "r²SCAN", "starting_structure": "a calculated one from the Alexandria database"}, "values": {"gap_slope_with_pressure_meV_per_GPa": null, "gap_slope_with_log_volume_eV": null, "least_direct_gap_slope_with_log_volume_eV": -2.15, "hydrostatic_bulk_modulus_GPa": 63.2}, "ground_state": {"method": "r²SCAN", "program": "dft", "energy_above_hull_meV_per_atom": 92, "band_gap_eV": 1.2, "band_gap_with_spin_orbit_eV": 1.19, "magnetic_order": "none"}, "notes_on_the_results": {"notes": ["With 2% less and more volume (steps of 0.02 in ln V), and the shape and atoms relaxed, the pressure changes by +1.33 and −1.20 GPa, which is a bulk modulus of 63.2 GPa. Each 1% of volume changes a by 0.35% and c by 0.29%.", "The r²SCAN gap changes by +30 meV when squeezed and by −40 meV when stretched. Those make no single slope. The squeezed side alone gives a dE/d ln V of −1.49 eV and the stretched side −1.98, and neither counts as a result.", "The least direct gap changes by +42 meV when squeezed and by −44 meV when stretched, so its dE/d ln V is −2.15 eV and its dE/dP is 33.9 meV per GPa."]}, "run_times": {"this_property": ["r²SCAN relaxation in a fixed cell, 5 runs (14 atoms, 175 k-points): from 4 s (1 step) to 13 s (4 steps) on 16 vCPUs, summing to 45 s.", "r²SCAN single point with band energies, 3 runs (14 atoms, bands at 33 k-points): from 22 s to 26 s (both of those: 45 k-points) on 4 vCPUs (Intel Xeon), summing to 70 s.", "Together these used 17 vCPU-minutes."]}}